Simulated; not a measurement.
{"formula": "Cu5SeS2", "space_group": "I4/mmm", "property": "relaxed structure and formation energy", "method": {"name": "r²SCAN+rVV10", "program": "dft", "known_error": "On layered crystals in our tests, it missed measured formation enthalpies by 0.08 eV per atom and volumes by 1.9% on average. Its competing phases and elements may have used any of our builds. Put on one zero, their energies agreed within 0.13 meV per atom in nine of ten, but about one magnetic run in fifty ended in another state."}, "notes": ["The hull is built from a list of measured and predicted phases of these elements, in the same method. Most of those were relaxed by a learned potential and then loosely by DFT, which in a few left the potential's cell as it was.", "In our tests the cohesive energies of 22 transition metals missed by 0.4 eV per atom on average, and a compound carries its elements' errors in proportion.", "The states at the Fermi level are averaged over about 0.1 eV.", "A label such as Cu1 counts that element's sites, in the structure's order.", "The formation energy is relative to fcc Cu, trigonal Se and orthorhombic S₈.", "Our list of phases has no other structure of this formula, so none was compared."], "structure": {"cell": {"a": 3.752, "c": 17.581}, "sites": [["Cu", "2a", 0, 0, 0], ["Cu", "8g", 0, 0.5, 0.1125], ["Se", "2b", 0, 0, 0.5], ["S", "4e", 0, 0, 0.1824]], "relaxed_in": "r²SCAN+rVV10", "before_relaxation": {"source": "a calculated one from the Alexandria database", "space_group": "I4/mmm", "cell": {"a": 3.78, "c": 18.924}, "sites": [["Cu", "2a", 0, 0, 0], ["Cu", "8g", 0, 0.5, 0.1088], ["Se", "2b", 0, 0, 0.5], ["S", "4e", 0, 0, 0.174]]}}, "values": {"formation_energy_eV_per_atom": -0.084, "energy_above_hull_meV_per_atom": 139, "cohesive_energy_eV_per_atom": 3.77, "band_gap_eV": 0.0, "states_at_fermi_level_per_eV_per_atom": 0.48, "unenhanced_sommerfeld_coefficient_mJ_per_K2_per_mol_of_atoms": 1.12, "density_g_per_cm3": 6.18, "volume_Å3_per_atom": 15.47, "magnetic_order": "none", "dimensions_of_bonding": 2, "is_polar": false, "nearest_neighbours_Å": {"Cu–S": 2.24, "Cu–Se": 2.65}, "neighbours": {"Cu1": "4 Se at 2.65 Å and 8 Cu at 2.73 Å", "Cu2": "2 S at 2.24 Å (114° apart), 6 Cu (4 at 2.65 and 2 at 2.73 Å) and 2 Se at 2.73 Å [CuS₂Se₂ tetrahedron, angles 87 to 114°]", "Se": "12 Cu (4 at 2.65 and 8 at 2.73 Å)", "S": "4 Cu at 2.24 Å"}, "lowest_mixture_of_other_formulas": [{"formula": "Cu3S2", "space_group": "P-42_1m", "share_of_atoms": 0.625, "formation_energy_eV_per_atom": -0.267, "structure_is_by_analogy": true}, {"formula": "Cu3Se2", "space_group": "P-42_1m", "share_of_atoms": 0.312, "formation_energy_eV_per_atom": -0.182, "structure_is_from": "the Materials Project"}, {"formula": "Cu", "share_of_atoms": 0.062}], "energy_above_that_mixture_meV_per_atom": 139}, "notes_on_the_results": {"notes": ["DFT reaches this structure both by itself and after a learned potential has taken the relaxation's first steps. No distortion of lower symmetry was looked for, except any that an order of spins or orbitals brings, so the crystal may be unstable against one.", "Through its 4 Se, Cu1 shares edges with 12 Cu, and corners with 20 Cu (Cu–Se–Cu 119 to 180°). Through its 2 Se and 2 S, Cu2 shares edges with 7 Cu, and corners with 14 Cu (Cu–S/Se–Cu 87 to 180°).", "The strongest bonds, judged by their lengths, form layers, and the shortest contact between those is S–S at 3.56 Å.", "No lower state came from starting with parallel or opposed spins."]}, "run_times": {"relaxation_and_ground_state": ["The learned potential PET-MAD, first guess at the structure, which DFT may not use (8 atoms): 12 s on 4 vCPUs (AMD EPYC).", "r²SCAN+rVV10 single point, 9 runs (8 atoms): from 4 s (256 k-points, light settings) to 16 s (256 k-points, spin-polarised, light settings) on 4 vCPUs, summing to 98 s.", "r²SCAN+rVV10 single point, 2 runs (16 atoms, 128 k-points, spin-polarised, light settings): 8 to 15 s each on 16 vCPUs.", "r²SCAN+rVV10 relaxation, 2 runs (8 atoms): 9 s (800 k-points, 6 steps) and 18 s (400 k-points, 9 steps) on 16 vCPUs.", "r²SCAN+rVV10 relaxation, 2 runs (8 atoms, 6 steps): 10 s (100 k-points) and 14 s (147 k-points) on 4 vCPUs (Intel Xeon).", "r²SCAN+rVV10 single point with band energies (8 atoms, 512 k-points, bands at 184 k-points): 6 s on 16 vCPUs (AMD EPYC).", "Together these used 24 vCPU-minutes."]}}